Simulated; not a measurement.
{"formula": "AgBF4", "space_group": "Pnma", "property": "Bader charges", "method": {"name": "r²SCAN, with Bader's analysis of the density", "program": "our DFT code", "known_error": "In our tests on over 100 crystals, our DFT code's and VASP's mean charges of an element differed by 0.01 e in the median, and by about 0.3 e at most, in perchlorates, where our DFT code's match a calculation with all the electrons."}, "notes": ["A Bader charge is not an oxidation state: in a salt it's usually smaller, and in an alloy it also counts how the atoms share the space.", "Our own script averages the atoms' charges, and gives any maximum of the density on a bond between two like atoms of a non-metal or metalloid to those atoms.", "The remaining notes are on the crystal's structure and ground state.", "r²SCAN puts Cu's and Ag's filled d levels too high, so such a compound's gap is typically 1 to 2 eV too narrow, and can close."], "structure": {"cell": {"a": 8.016, "b": 5.25, "c": 6.709}, "sites": [["Ag", "4c", 0.1791, 0.25, 0.1675], ["B", "4c", 0.0665, 0.25, 0.6847], ["F", "4c", 0.2008, 0.25, 0.5523], ["F", "4c", 0.4153, 0.25, 0.9164], ["F", "8d", 0.0768, 0.0321, 0.8076]], "relaxed_in": "r²SCAN", "starting_structure": "a measured one from the Crystallography Open Database"}, "values": {"mean_charges_e": {"Ag": 0.87, "B": 2.52, "F": -0.85}, "mean_basin_volumes_Å3": {"Ag": 18.5, "B": 1.0, "F": 12.8}}, "ground_state": {"method": "r²SCAN", "program": "our DFT code", "energy_above_hull_meV_per_atom": 0, "magnetic_order": "none"}, "run_times": {"this_property": ["Our DFT code, r²SCAN single point with Bader charges (24 atoms, 144 k-points): 13 s on 16 vCPUs (AMD EPYC)."]}}